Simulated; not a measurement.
{"formula": "LaRhGeO", "space_group": "P4/nmm", "property": "electric field gradients and quadrupole couplings", "method": {"name": "r²SCAN", "program": "dft", "known_error": "In our tests on 74 crystals, 83 quadrupole couplings of various elements lay typically 10% from the measured ones, and within 25% four times in five, though small ones can be far off."}, "notes": ["The gradients are for atoms at rest. Vzz is the tensor's principal value of largest size. A coupling is the size of eQVzz/h, for the isotope's tabulated quadrupole moment Q (Stone, IAEA, INDC(NDS)-0833, 2021)."], "caution": "Some of these results are doubtful; see the notes after them.", "structure": {"origin_choice": 2, "cell": {"a": 4.123, "c": 8.711}, "sites": [["La", "2c", 0.25, 0.25, 0.3628], ["Rh", "2a", 0.75, 0.25, 0], ["Ge", "2c", 0.25, 0.25, 0.8525], ["O", "2b", 0.75, 0.25, 0.5]], "relaxed_in": "r²SCAN", "starting_structure": "a calculated one, made by putting other elements into a structure from the Materials Project or the Crystallography Open Database and relaxing it with the learned potential PET-OMat"}, "values": {"sites": {"La": {"Vzz_1e21_V_per_m2": 3.54, "asymmetry": 0.0, "Vzz_axis": "along c", "isotope": "139La", "quadrupole_coupling_size_MHz": 17.6, "highest_NQR_line_MHz": 3.77}, "Rh": {"Vzz_1e21_V_per_m2": 3.15, "asymmetry": 0.0}, "Ge": {"Vzz_1e21_V_per_m2": -2.21, "asymmetry": 0.0, "isotope": "73Ge", "quadrupole_coupling_size_MHz": 10.5, "highest_NQR_line_MHz": 1.75}, "O": {"Vzz_1e21_V_per_m2": 0.59, "asymmetry": 0.0, "isotope": "17O", "quadrupole_coupling_size_MHz": 0.365, "highest_NQR_line_MHz": 0.109}}}, "ground_state": {"method": "r²SCAN", "program": "dft", "energy_above_hull_meV_per_atom": 0, "magnetic_order": "none"}, "notes_on_the_results": {"notes": ["At Rh, Ge and O, a coarser mesh of k-points may change the gradient by up to a quarter, or by 0.04 × 10²¹ V/m² where it is small."]}, "run_times": {"this_property": ["r²SCAN single point with electric field gradients (8 atoms, 2,700 k-points): 14 s on 16 vCPUs (AMD EPYC).", "r²SCAN single point with electric field gradients (8 atoms, 1,210 k-points): 23 s on 4 vCPUs (AMD EPYC).", "Together these used 5.3 vCPU-minutes."]}}